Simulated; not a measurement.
{"formula": "Sr3Ga3SbSi2O14", "space_group": "P321", "property": "point defect", "of": {"defect": "Si vacancy"}, "method": {"name": "r²SCAN supercell at one k-point, searched from several starting structures in PBEsol, corrected for its size, and set against HSE06's band edges", "program": "VASP 6.6.1, with our DFT code for the band edges and the permittivity, and pydefect 0.10.1 for the correction"}, "notes": ["Charges from +4 to −4 were calculated, in a supercell of 69 atoms whose images lie 9.7 Å apart. There, at one mean-value k-point, away from Γ, VASP relaxed 61 defect structures with PBEsol, and then, with r²SCAN, the best at each charge that the defect held. A relaxation stops, often at its first step in the second functional, once it is predicted to gain under 4 meV more in the first or 8 meV in the second, and that gain is counted. One that runs out of steps may have up to 50 meV left. The size correction (after Kumagai and Oba) uses a static permittivity of 10.7 to 16.2 by axis.", "Only the nearest neighbours are listed, so longer bonds may be left out.", "The remaining notes are on the crystal's structure and ground state.", "The gap in r²SCAN is typically 20 to 30% too narrow, by our tests."], "caution": "Some of these results are doubtful; see the notes after them.", "values": {"stable_charges": null, "transition_levels": null, "formation_energy_with_fermi_level_at_valence_band_top_eV": null, "formation_energy_with_fermi_level_in_mid_gap_eV": null}, "structure": {"cell": {"a": 8.286, "c": 5.091}, "sites": [["Sr", "3e", 0.4324, 0, 0], ["Ga", "3f", 0.7493, 0, 0.5], ["Sb", "1a", 0, 0, 0], ["Si", "2d", "1/3", "2/3", 0.4674], ["O", "2d", "1/3", "2/3", 0.7812], ["O", "6g", 0.094, 0.2223, 0.7711], ["O", "6g", 0.1681, 0.6952, 0.3348]], "relaxed_in": "r²SCAN", "starting_structure": "a calculated one from the Materials Cloud three-dimensional crystals database, as copied in the data set Massive Atomic Diversity"}, "ground_state": {"method": "r²SCAN", "program": "our DFT code", "energy_above_hull_meV_per_atom": 0, "magnetic_order": "none"}, "notes_on_the_results": {"notes": ["The band edges are HSE06's, by our DFT code, 5.5 eV apart. Aligned by the mean electrostatic potential, HSE06's valence-band top lies 0.83 eV below r²SCAN's, and its conduction-band bottom 0.33 eV above r²SCAN's, whose gap is 4.35 eV with the supercell's settings. These values leave out spin–orbit coupling, which hardly changes the ground state's gap. Unless it is said below, a deep level stays put while those edges move, so its depth changes by that edge's shift.", "The defect's levels aren't settled, since at a charge of −4 the whole cell rearranged. Started from the same rearrangement, the perfect supercell gains nothing that matters in PBEsol, so the rearrangement is the defect's own, and reaches too far for this cell.", "The study goes on without counting those runs of the defect, so none of the numbers below is settled. That leaves no calculated state at a charge of −4, though one there may be stable. It may lie far lower, so any formation energy below may be far too high, and any charge beyond those that were calculated is a guess. As the Fermi level rises through the gap, the defect's charge goes from +3 to +2, then 0, then −1, then −2, then −3. (+3/+2) lies 1.34 eV above the valence-band top and 4.18 eV below the conduction-band bottom. (+2/0) lies 2.26 eV above the valence-band top and 3.25 eV below the conduction-band bottom. It takes more than one electron at once (negative U), and there the charge +1 lies 0.15 eV higher. (0/−1) lies 3.21 eV above the valence-band top and 2.30 eV below the conduction-band bottom. (−1/−2) lies 3.47 eV above the valence-band top and 2.05 eV below the conduction-band bottom. (−2/−3) lies 3.55 eV above the valence-band top and 1.96 eV below the conduction-band bottom.", "At a charge of −3, with one unpaired electron and 90% of the atoms' spin on one O, its 4 nearest O (at first 1.60 to 1.65 Å away) move by 0.4 to 0.6 Å outwards. At a charge of −2, its 4 nearest O (at first 1.60 to 1.65 Å away) move by up to 0.6 Å outwards and 0.1 Å inwards, and two O have formed a bond of 1.49 Å. At a charge of −1, with one unpaired electron and 58% of the atoms' spin on one O, one O atom nearby moves 1.3 Å, and then has 1 O at 1.40 Å. At a charge of 0, one O atom nearby moves 1.5 Å, into the empty site, and then has 2 O at 1.46 Å. At a charge of +2, one O atom nearby moves 1.5 Å, into the empty site, and then has 2 O at 1.44 Å, while one other O atom moves 1.2 Å towards the site, and 4 atoms have between them formed 3 O–O bonds of 1.44 Å.", "Formation energy, not settled: 4.92 eV with the Fermi level in mid-gap (−0.93 eV at the valence-band top and −1.38 eV at the conduction-band bottom), under the conditions of growth that favour the defect most, with a chemical potential, counted from the element at 0 K, of −7.98 eV for Si, in equilibrium with O₂ gas at 1000 K and 1 bar, solid Sr₂Ga₂SiO₇ (structure by analogy), solid SrGa₂O₄ from the Materials Project and solid Sr₂Sb₂O₇ from the Materials Project. Under the conditions that favour it least, it costs 4.07 eV more. Where the energy is below zero, the defect would form until it had moved the Fermi level.", "At a charge of +2 the defect can capture an electron from the conduction-band bottom, which frees 3.10 eV. Its luminescence isn't settled, since with the atoms held the charge of +1 didn't stay on the defect, so these numbers are only for information. The atoms then rearrange, by 11.8 amu^½ Å in mass-weighted distance, and give 2.99 eV to phonons, so the emission peaks at 0.11 eV. Of that relaxation, 0.36 eV is the correction for the cell's size, mostly for the ions' polarisation beyond it. The motion and its forces are only those within the cell. An atom moves by 1.5 Å or more, so that distance is too long if a like site lies nearer. By the forces that set off that motion, the phonons' mean energy is 15 meV, and so the Huang–Rhys factor is 203. That makes the band 0.49 eV wide at half its height in the cold, and 0.94 eV at 300 K. The two states' parabolas cross 0.00 eV up, which is the classical barrier to capture without light. Any error in HSE06's gap passes into these energies. This capture is at the level (+2/+1), 2.42 eV above the valence-band top and 3.10 eV below the conduction-band bottom. That isn't among the levels above, since the state at a charge of +1 misses being stable by 0.15 eV where it comes nearest. In that state, with one unpaired electron and 94% of the atoms' spin on four O, one O atom nearby moves 1.7 Å, into the empty site, and then has 2 O at 1.40 Å.", "At a charge of −2, −3 and −4 at least one starting structure didn't settle, or rearranged the whole cell, and is left out. At a charge of −2 or above, the vacancy's holes can bond the anions around it in many ways. So further starting structures brought those anions together, or moved one towards the empty site. The most promising new structures, if any, were also relaxed in r²SCAN, and count where it finds them clearly lower. A still lower one isn't ruled out.", "These further numbers aren't settled. A state at a charge of −4 isn't counted, since the whole cell rearranged. If it is counted, then by r²SCAN's own states, at +4, +3, +2, +1, 0, −1, −2, −3 and −4, (−3/−4) lies 1.22 eV below the conduction-band bottom."], "on_the_method": {"known_error": "This sort of defect wasn't checked systematically, but donors' levels deeper than 0.1 eV were 0.4 eV from measured ones on average, and anion vacancies' 0.6 eV; formation energies were 0.5 eV off for Schottky and Frenkel pairs, nearly all in halides, and a like calculation of neutral oxygen vacancies was 0.8 eV off."}}, "run_times": {"this_property": ["Our DFT code, r²SCAN single point (23 atoms, 36 k-points): 17 s on 4 vCPUs (AMD EPYC).", "Our DFT code, HSE06 single point with band energies (23 atoms, 36 k-points, bands at 2 k-points): 90 s on 16 vCPUs (AMD EPYC).", "Our DFT code, r²SCAN single point with band energies (23 atoms, 72 k-points, bands at 4 k-points): 17 s on 4 vCPUs (AMD EPYC).", "Our DFT code, r²SCAN DFPT Γ-point phonons, permittivity and Born charges with their ground state (23 atoms, 36 k-points, further k-points of its own for the field's response): 61 s on 16 vCPUs (AMD EPYC).", "pydefect, finite-size charge corrections, 59 runs: 2 to 3 s each on 4 vCPUs, summing to 2.3 min.", "Its runs, timed or not, include those on the perfect crystal, and any on an element, but not those behind its hull of competing phases."]}}